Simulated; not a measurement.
{"property": "migration barrier of a dopant or an impurity", "host": "SiGe", "host_structure": "ordered zinc-blende", "guest": "H", "defect": "interstitial H", "charge": 1, "unpaired_electrons": 0, "choice_of_charge": "A rough first look in r²SCAN tried the charges +1 and −1. This one was taken as the lowest of those over part of the gap. It needn't be the stable one at a given Fermi level.", "definition": "The highest point of the lowest path that was found on which the guest can travel without end in at least one direction, counted from the defect's lowest form (a form is a relaxed local minimum), at a fixed charge and spin. As for diffusion in equilibrium, the path needn't pass through that form, though a guest that starts there has to get out of it first. The guest may take a host atom's site while that atom stays beside it (within 3.3 Å for the lowest form, unless the path has a lower one, and about 4.7 Å on the way, or 0.3 Å more in the larger cell). It leaves out the energy to form the defect, and any trapping at others.", "method": "Plane-wave PAW DFT in our DFT code, on the host's r²SCAN lattice, with the supercell fixed and all atoms free. Forms were relaxed from many starts and joined by climbing-image elastic bands, in r²SCAN at 420 eV, in 64 sites with 2×2×2 k-points. The search then went on from its low forms and hops in 216 sites with one mean-value k-point. In all it took 47 relaxations and 20 bands in r²SCAN. r²SCAN's barrier is from single points on the deciding structures, at 520 eV with 2×2×2 k-points. HSE06's adds to each of those the change from r²SCAN to HSE06 in the 64-site cell, where both relaxed the forms and the bands. HSE06 had no search of its own. The barrier has no spin polarisation. Single points at 420 eV, with the searches' k-points, then tested the lowest form and the highest saddle against r²SCAN's triplet and, if that lay under 2.5 eV above, against a start with opposite spins. Warnings about magnetism can come from those. A charged cell has a uniform background, and no correction, which would nearly cancel in a barrier. There is no zero-point, thermal, spin–orbit or added dispersion term.", "known_errors": "Against measured barriers of interstitials, r²SCAN missed 13 in covalent semiconductors, mostly silicon, by 0.11 eV on average (at worst 0.75 too low); 5 of H, Li and He in TiO₂, SnO₂ and In₂O₃ by 0.42 eV on average (at worst 1.15 too low); and 10 loosely measured ones, most in nitrides, by 0.43 eV on average (at worst 1.15 too low). HSE06 did about as well. None was of a halogen or in HfO₂, ZrO₂ or Al₂O₃, and a measured barrier can include trapping or be along a harder direction. The search can miss a lower form or path. A second one, with other random starts and twice the effort, moved 3 of 97 barriers by over 0.1 eV. VASP, on the same structures, came within 0.02 eV of 18 r²SCAN barriers of closed-shell defects in hosts with a gap, on average, and 0.11 at worst.", "migration_barrier_eV": {"r2SCAN": 0.63, "HSE06": 0.63}, "r2SCAN_barrier_is_for_travel": "in all three dimensions", "directions": {"about": "These are r²SCAN's as relaxed, and those by extent count from form A. Directions and planes are in the conventional cell, and stand for their equivalents, which together may span more dimensions than one path does. All but the lowest had a lighter search, and so are upper bounds.", "r2SCAN_barriers_by_extent_of_travel_eV": {"in all three dimensions": 0.62}}, "path": {"about": "Structures and energies here are r²SCAN's as relaxed, before the final single points, and energies count from form A. A letter stands for all of a form's copies by symmetry, and a hop may be taken either way. Up to five of the lowest forms are listed, with those on the path. Other atoms than those named may lie well off their sites.", "forms": {"A": {"r2SCAN_energy_eV": 0.0, "is": "H between the sites. Nearest to the guest are 1 Si at 1.57 Å and 1 Ge at 1.67 Å."}, "B": {"r2SCAN_energy_eV": 0.7, "is": "H between the sites. Nearest to the guest are 1 Si at 1.56 Å."}}, "hops": [{"hop": 1, "between": ["A", "A"], "largest_moves": "H by 2.0 Å", "r2SCAN_energies_along_it_eV": [-0.01, 0.02, 0.23, 0.62, 0.24, 0.02, -0.01], "is_the_highest": true}, {"hop": 2, "between": ["A", "A"], "largest_moves": "H by 1.9 Å", "r2SCAN_energies_along_it_eV": [-0.01, 0.02, 0.21, 0.47, 0.25, 0.03, 0.0]}], "a_sequence_of_hops_that_repeats": [1, 2], "at_the_highest_saddle": "Nearest to the guest are 1 Ge at 1.64 Å and 2 Si at 2.01 Å."}, "r2SCAN_as_relaxed_by_sites_in_the_supercell_eV": {"64": 0.61, "216": 0.62, "64, for the larger cell's form and saddle": 0.61}, "structures": {"about": "The cells are the host's r²SCAN ones. The atoms are those within 4.5 Å of the guest, in Å from it, as r²SCAN relaxed them. The saddle needn't lie beside the lowest form.", "space_group": "F-43m (216)", "conventional_cell_ang": [[5.545, 0.0, 0.0], [0.0, 5.545, 0.0], [0.0, 0.0, 5.545]], "supercell_ang": [[0.0, 0.0, 16.635], [16.635, 0.0, 0.0], [0.0, 16.635, 0.0]], "lowest_form": ["H 0.00 0.00 0.00", "Si 0.91 0.91 -0.91", "Ge -0.96 -0.97 0.97", "Ge -0.72 2.13 -2.13", "Ge 2.13 -0.72 -2.13", "Ge 2.13 2.13 0.72", "Si -2.16 -2.16 -0.71", "Si -2.16 0.71 2.16", "Si 0.71 -2.16 2.16", "Si -2.09 0.68 -3.47", "Si -2.09 3.47 -0.68", "Si 0.68 -2.09 -3.47", "Si 3.47 -2.09 -0.67", "Si 0.68 3.47 2.09", "Si 3.47 0.68 2.09", "Ge -3.49 -0.69 -2.07", "Ge -3.49 2.07 0.69", "Ge -0.69 -3.49 -2.07", "Ge -0.69 2.07 3.49", "Ge 2.07 -3.49 0.69", "Ge 2.07 -0.69 3.49"], "highest_saddle": ["H 0.00 0.00 0.00", "Ge 0.01 0.01 -1.64", "Si -1.41 1.43 -0.04", "Si 1.43 -1.41 -0.04", "Ge -2.78 -0.01 1.33", "Ge -0.01 -2.78 1.33", "Ge 0.02 2.79 1.33", "Ge 2.79 0.02 1.33", "Si -1.38 -1.38 2.72", "Si 1.40 1.40 2.71", "Si -1.45 -1.45 -2.86", "Si 1.47 1.47 -2.87", "Ge 0.01 0.01 4.10", "Ge -2.80 -2.80 -1.42", "Ge -2.78 2.79 -1.49", "Ge 2.79 -2.78 -1.49", "Ge 2.82 2.82 -1.42", "Si -4.17 -1.38 -0.06", "Si -1.38 -4.17 -0.06", "Si 1.40 4.19 -0.06", "Si 4.19 1.40 -0.06"]}, "warnings_in_any_run_including_those_set_aside": {"cutoff_below_recommended": "The cutoff of 420 eV is below the recommended 500 eV.", "lost_moment": "An atom or the cell lost its initial magnetic moment."}, "run_times": ["a first look at one charge, with several r²SCAN relaxations side by side, in our DFT code (65 atoms): 401 s on 16 vCPUs (AMD EPYC).", "a stretch of the search, which is many r²SCAN relaxations and elastic bands, in our DFT code, 2 runs (65 to 217 atoms): 2,593 to 4,024 s each on 16 vCPUs (AMD EPYC).", "r²SCAN single point, in our DFT code, 2 runs (65 atoms): 59 to 61 s each on 16 vCPUs (AMD EPYC).", "r²SCAN single point, at the higher cutoff and on the finer mesh, in our DFT code, 3 runs (217 atoms): 240 to 287 s each on 16 vCPUs (AMD EPYC).", "relaxations in r²SCAN and then in HSE06, in our DFT code (65 atoms): 230 s on 16 vCPUs (AMD EPYC).", "elastic bands in r²SCAN and then in HSE06, with their ends' relaxations, in our DFT code, 2 runs (65 atoms): 682 to 683 s each on 16 vCPUs (AMD EPYC).", "HSE06 single point, in our DFT code (65 atoms): 150 s on 16 vCPUs (AMD EPYC).", "r²SCAN single points that test a closed shell against spin-polarised states, in our DFT code (217 atoms): 734 s on 16 vCPUs (AMD EPYC).", "r²SCAN and HSE06 single points that test a closed shell against spin-polarised states, in our DFT code, 2 runs (65 atoms): 842 to 909 s each on 16 vCPUs (AMD EPYC)."]}